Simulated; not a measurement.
{"material": "amorphous Zr₀.₈Al₀.₂O₁.₃₈N₀.₃₅ on Ge", "family": "amorphous insulators on silicon, germanium and other cubic channels", "design": {"channel": "Ge", "host": "Zr", "guest": "Al", "share": 0.2, "nitrogen": 0.2}, "what": "one cell of amorphous Zr₀.₈Al₀.₂O₁.₃₈N₀.₃₅", "formula": "Al8Zr32N14O55", "method": "Quenched from the melt with the learned potential PET-MAD, which also gave the vibrations, and relaxed with its cell in r²SCAN (our DFT code). The gap with vibrations is from one snapshot, so its difference from the gap at rest is noisy. A gap is at Γ. It passes over one filled level for every 20 anions, and up to as many empty ones that are spread over fewer than ten atoms. The optical permittivity is from r²SCAN in VASP.", "check_against_measurements": {"summary": "This method failed its check, against internal photoemission from one group on 12 channels and photoemission from seven groups on silicon. Between channels, a change in the insulator's conduction edge over the channel's valence edge was 0.68 eV off (root mean square), where 0.5 was allowed and predicting no change gives 0.70. A change of insulator was 0.69 eV off for electrons, against 0.64, and 0.87 for holes, against 0.92. Without silica, both were about twice as far off as predicting no change. Against internal photoemission, the conduction edges of insulators other than silica lay 0.5 eV too low on silicon, on average, and 0.5 eV too high on germanium. Barriers for holes were 0.7 eV too high on average, and Al₂O₃'s and HfO₂'s on silicon 0.9 to 2.3 eV too high. Nine of the alloy channels weren't compared, SiGe among them. The channel's gap, which the barrier for electrons subtracts, is unchecked, as are the density, the permittivity and the bonds.", "properties": {}}, "caveats": ["By our own rule, a cell is partly crystallised if its cations' strongest Bragg peak is over half a perfect crystal's. Glassy ones have 0.15 to 0.4 of it, and some lie between.", "The hybrid's gaps of these glasses can miss those of real films by about 2 eV either way. Silica's is 9.9 eV against a measured 8.9 (Afanas'ev and Stesmans, 2000)."], "quench_ps": 13.8, "partly_crystallised": false, "density_g_cm3": 4.754, "optical_permittivity_zz": 4.615, "gap_ev": {"r2scan": 3.311, "hse06": 4.14, "dielectric_dependent_pbe0": 4.623, "dielectric_dependent_pbe0_with_vibrations": 4.352}, "cations": {"Al": {"anions_around": 4.25, "median_bond_angstrom": 1.786}, "Zr": {"anions_around": 6.219, "median_bond_angstrom": 2.154}}, "largest_force_left_ev_angstrom": 0.037, "structure_from_learned_potential": {"lattice_angstrom": [[11.42, 0.0, 0.0], [0.0, 11.42, 0.0], [0.0, 0.0, 11.42]], "sites_fractional": [["Al", 0.9063, 0.987, 0.6533], ["O", 0.8229, 0.8319, 0.0959], ["O", 0.6705, 0.6571, 0.2125], ["Zr", 0.3956, 0.5562, 0.8497], ["Zr", 0.0183, 0.1994, 0.7893], ["O", 0.6707, 0.8998, 0.9265], ["N", 0.4513, 0.7542, 0.7375], ["Zr", 0.6136, 0.8626, 0.7554], ["Zr", 0.9772, 0.5459, 0.4639], ["O", 0.6902, 0.0524, 0.3574], ["O", 0.6275, 0.2529, 0.8323], ["O", 0.6641, 0.6831, 0.4748], ["N", 0.9462, 0.7508, 0.8776], ["Zr", 0.3604, 0.3166, 0.0242], ["N", 0.1612, 0.5617, 0.0988], ["Zr", 0.8952, 0.149, 0.1058], ["O", 0.5918, 0.9992, 0.1358], ["Zr", 0.4429, 0.4088, 0.3646], ["O", 0.0006, 0.2768, 0.2086], ["O", 0.0242, 0.8794, 0.6441], ["N", 0.3847, 0.0424, 0.5517], ["O", 0.1532, 0.234, 0.4765], ["N", 0.4301, 0.6812, 0.4977], ["Zr", 0.2594, 0.6258, 0.5421], ["Zr", 0.3549, 0.1165, 0.7341], ["O", 0.7253, 0.3987, 0.0594], ["Zr", 0.063, 0.8438, 0.468], ["O", 0.0391, 0.8466, 0.2928], ["N", 0.546, 0.5017, 0.7705], ["O", 0.9077, 0.7198, 0.4352], ["N", 0.2874, 0.5277, 0.6906], ["Zr", 0.6541, 0.7899, 0.0879], ["Zr", 0.432, 0.9538, 0.2152], ["Zr", 0.1211, 0.6879, 0.9543], ["Zr", 0.6081, 0.4976, 0.1334], ["Al", 0.1034, 0.9357, 0.7648], ["Al", 0.8388, 0.0325, 0.3755], ["O", 0.4815, 0.1088, 0.3253], ["O", 0.4933, 0.7853, 0.176], ["O", 0.312, 0.4034, 0.2077], ["O", 0.7203, 0.4145, 0.6328], ["Al", 0.9601, 0.8899, 0.1603], ["O", 0.1182, 0.6735, 0.4343], ["O", 0.1864, 0.0662, 0.7532], ["Zr", 0.5689, 0.0638, 0.4883], ["Al", 0.8983, 0.2917, 0.3218], ["O", 0.9635, 0.995, 0.0368], ["O", 0.5975, 0.9076, 0.5813], ["O", 0.4905, 0.1995, 0.09], ["Al", 0.0398, 0.1364, 0.5007], ["Zr", 0.5367, 0.7118, 0.3445], ["O", 0.4758, 0.8795, 0.382], ["Zr", 0.5322, 0.075, 0.9619], ["O", 0.936, 0.2331, 0.9533], ["N", 0.9524, 0.1396, 0.6318], ["Zr", 0.3403, 0.5957, 0.1286], ["O", 0.4048, 0.9521, 0.022], ["O", 0.275, 0.7098, 0.2507], ["O", 0.1234, 0.0155, 0.4573], ["O", 0.0352, 0.5131, 0.2932], ["Zr", 0.3593, 0.8449, 0.8819], ["Zr", 0.2495, 0.3589, 0.5631], ["O", 0.7287, 0.1524, 0.0327], ["O", 0.8706, 0.9385, 0.4971], ["N", 0.0717, 0.5445, 0.8525], ["O", 0.879, 0.308, 0.7568], ["O", 0.2791, 0.0187, 0.2628], ["Zr", 0.7959, 0.7576, 0.566], ["Zr", 0.4071, 0.8534, 0.5675], ["N", 0.3237, 0.6883, 0.9651], ["O", 0.1437, 0.3105, 0.7277], ["O", 0.8781, 0.3888, 0.4395], ["O", 0.9046, 0.6196, 0.6208], ["O", 0.1858, 0.8414, 0.8503], ["Zr", 0.6215, 0.1715, 0.2132], ["O", 0.9119, 0.1665, 0.4155], ["Zr", 0.1376, 0.3984, 0.1734], ["Al", 0.1794, 0.4494, 0.7892], ["O", 0.5195, 0.4471, 0.522], ["Zr", 0.5537, 0.6071, 0.6136], ["N", 0.6932, 0.6924, 0.718], ["Zr", 0.1072, 0.6787, 0.2421], ["O", 0.2938, 0.4145, 0.8884], ["O", 0.3603, 0.2709, 0.4327], ["N", 0.4604, 0.4804, 0.0311], ["O", 0.6301, 0.6541, 0.9782], ["Zr", 0.2888, 0.107, 0.4115], ["O", 0.7853, 0.2342, 0.2374], ["O", 0.3939, 0.1831, 0.8974], ["Zr", 0.9164, 0.5968, 0.7944], ["O", 0.1001, 0.4751, 0.5583], ["O", 0.1907, 0.2869, 0.0519], ["O", 0.5741, 0.352, 0.2543], ["N", 0.6549, 0.1933, 0.576], ["Zr", 0.7693, 0.3152, 0.9117], ["O", 0.235, 0.813, 0.5619], ["N", 0.4721, 0.9882, 0.799], ["Al", 0.6633, 0.5866, 0.8416], ["O", 0.3884, 0.2779, 0.6648], ["O", 0.7872, 0.4987, 0.8667], ["Zr", 0.8155, 0.2793, 0.5847], ["O", 0.9724, 0.01, 0.8139], ["O", 0.2916, 0.4837, 0.4393], ["O", 0.792, 0.9073, 0.7191], ["Zr", 0.5683, 0.3342, 0.6753], ["O", 0.8956, 0.0133, 0.2373], ["O", 0.4713, 0.5632, 0.2684], ["Zr", 0.8636, 0.8963, 0.9163], ["O", 0.0535, 0.7737, 0.0951]]}, "structure_after_r2scan": {"lattice_angstrom": [[11.518, -0.029, -0.173], [-0.029, 11.173, -0.146], [-0.173, -0.146, 11.434]], "sites_fractional": [["Al", 0.9037, 0.9889, 0.6544], ["O", 0.8187, 0.8246, 0.0845], ["O", 0.6637, 0.6644, 0.2083], ["Zr", 0.4057, 0.5582, 0.8513], ["Zr", 0.0192, 0.2068, 0.7955], ["O", 0.6718, 0.9229, 0.9206], ["N", 0.4517, 0.747, 0.7395], ["Zr", 0.6133, 0.8646, 0.7567], ["Zr", 0.9809, 0.5468, 0.4613], ["O", 0.6909, 0.0559, 0.3568], ["O", 0.6296, 0.2411, 0.8335], ["O", 0.6619, 0.6812, 0.4748], ["N", 0.9478, 0.7437, 0.8696], ["Zr", 0.3609, 0.3163, 0.0247], ["N", 0.1762, 0.5609, 0.1028], ["Zr", 0.8946, 0.1453, 0.1072], ["O", 0.5966, 0.9896, 0.1366], ["Zr", 0.4365, 0.3999, 0.3609], ["O", 0.0082, 0.2666, 0.2111], ["O", 0.0186, 0.8773, 0.6445], ["N", 0.3826, 0.0452, 0.5471], ["O", 0.1505, 0.2364, 0.4769], ["N", 0.4292, 0.688, 0.499], ["Zr", 0.2587, 0.6282, 0.5462], ["Zr", 0.3502, 0.1191, 0.7329], ["O", 0.7203, 0.4001, 0.0621], ["Zr", 0.0584, 0.8426, 0.4697], ["O", 0.0302, 0.8415, 0.2933], ["N", 0.5501, 0.4985, 0.7716], ["O", 0.9096, 0.7181, 0.4423], ["N", 0.2906, 0.5273, 0.6927], ["Zr", 0.6467, 0.8013, 0.0865], ["Zr", 0.4289, 0.9577, 0.2076], ["Zr", 0.1219, 0.6856, 0.9533], ["Zr", 0.6067, 0.4927, 0.1482], ["Al", 0.1003, 0.934, 0.767], ["Al", 0.8375, 0.0311, 0.3752], ["O", 0.4838, 0.1142, 0.3179], ["O", 0.4793, 0.7804, 0.1708], ["O", 0.314, 0.3703, 0.212], ["O", 0.7195, 0.4183, 0.6354], ["Al", 0.9537, 0.882, 0.1588], ["O", 0.1202, 0.6742, 0.4324], ["O", 0.1862, 0.063, 0.7534], ["Zr", 0.5651, 0.0611, 0.4806], ["Al", 0.908, 0.2916, 0.3229], ["O", 0.9641, 0.9892, 0.0386], ["O", 0.5939, 0.9094, 0.5834], ["O", 0.4958, 0.1978, 0.0894], ["Al", 0.0398, 0.1385, 0.5071], ["Zr", 0.5315, 0.7181, 0.3489], ["O", 0.4816, 0.89, 0.3768], ["Zr", 0.5437, 0.0824, 0.9556], ["O", 0.9279, 0.2321, 0.9554], ["N", 0.9523, 0.144, 0.636], ["Zr", 0.3496, 0.618, 0.1284], ["O", 0.4116, 0.9559, 0.0147], ["O", 0.2761, 0.7207, 0.2586], ["O", 0.1206, 0.0149, 0.4591], ["O", 0.0366, 0.5076, 0.2884], ["Zr", 0.3569, 0.8469, 0.8783], ["Zr", 0.2546, 0.3608, 0.5641], ["O", 0.7255, 0.1514, 0.0354], ["O", 0.867, 0.9398, 0.4978], ["N", 0.0743, 0.5358, 0.8549], ["O", 0.8846, 0.3224, 0.7597], ["O", 0.2765, 0.0181, 0.2559], ["Zr", 0.7954, 0.7532, 0.5717], ["Zr", 0.4055, 0.8587, 0.5799], ["N", 0.3235, 0.6922, 0.9628], ["O", 0.1487, 0.307, 0.7261], ["O", 0.8799, 0.3908, 0.4401], ["O", 0.9004, 0.6069, 0.6193], ["O", 0.1812, 0.8387, 0.8527], ["Zr", 0.6281, 0.1701, 0.2146], ["O", 0.915, 0.1658, 0.4168], ["Zr", 0.1436, 0.3904, 0.1697], ["Al", 0.1866, 0.4482, 0.7903], ["O", 0.5145, 0.4409, 0.5248], ["Zr", 0.5524, 0.6047, 0.6128], ["N", 0.6948, 0.6912, 0.7158], ["Zr", 0.1122, 0.6758, 0.2413], ["O", 0.303, 0.4153, 0.8869], ["O", 0.3576, 0.2666, 0.4389], ["N", 0.4608, 0.4844, 0.0405], ["O", 0.6117, 0.6822, 0.9573], ["Zr", 0.2799, 0.1044, 0.4094], ["O", 0.7919, 0.2376, 0.2372], ["O", 0.3987, 0.1851, 0.8956], ["Zr", 0.9169, 0.58, 0.7915], ["O", 0.1077, 0.4834, 0.5586], ["O", 0.1855, 0.2898, 0.0344], ["O", 0.5797, 0.3515, 0.2633], ["N", 0.6583, 0.1927, 0.5739], ["Zr", 0.7679, 0.3175, 0.9152], ["O", 0.2339, 0.8158, 0.5731], ["N", 0.4653, 0.9841, 0.7847], ["Al", 0.6647, 0.5933, 0.8412], ["O", 0.3916, 0.2802, 0.6667], ["O", 0.7847, 0.5054, 0.8786], ["Zr", 0.8158, 0.2849, 0.5842], ["O", 0.973, 0.0122, 0.8161], ["O", 0.2938, 0.4844, 0.4393], ["O", 0.7921, 0.9068, 0.7181], ["Zr", 0.5696, 0.3301, 0.6728], ["O", 0.8857, 0.0074, 0.2349], ["O", 0.4682, 0.561, 0.2746], ["Zr", 0.8645, 0.892, 0.9113], ["O", 0.0484, 0.7651, 0.0951]]}, "run_times": ["r²SCAN and HSE06 on the channel's crystal in our DFT code (8 atoms): 44 s on 16 vCPUs (Intel Xeon).", "melt, quench and vibrations of the glass with PET-MAD, 6 runs (109 atoms): 1,829 to 2,073 s each on 4 vCPUs (AMD EPYC).", "r²SCAN relaxation of the glass in our DFT code, 6 runs (109 atoms): 206 to 485 s each on 16 vCPUs (AMD EPYC, Intel Xeon).", "levels of the glass in our DFT code, once with HSE06 and twice with dielectric-dependent PBE0, 6 runs (109 atoms): 236 to 750 s each on 16 vCPUs (AMD EPYC, Intel Xeon).", "melt and quench of the insulator on the channel with PET-MAD, 10 runs (239 atoms): 1,208 to 2,000 s each on 16 vCPUs (AMD EPYC).", "r²SCAN relaxation of the stack in our DFT code, 10 runs (239 atoms): 218 to 669 s each on 16 vCPUs (AMD EPYC, Intel Xeon)."]}